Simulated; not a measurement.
{"formula": "BeTe", "space_group": "F-43m", "property": "vacancy", "of": {"defect": "Te vacancy", "charge": 0}, "method": {"name": "r²SCAN supercell, relaxed in a fixed cell", "program": "dft", "known_error": "In 25 pure metals the vacancy's energy was 0.3 eV from the measured one on average and up to 1.1 eV off, and five vacancies other than O's in compounds with a gap were 0.2 to 1.1 eV too low; no alloy or metallic compound was checked, and of magnetic compounds only two oxides, whose O vacancies were 0.3 and 0.9 eV too high."}, "notes": ["It is in a supercell of 64 atoms that repeats every 11.3 Å.", "In the compound the chemical potential of Te is at most its element's, and wherever it is lower, the vacancy costs less by as much.", "Only the neutral defect was calculated, though in a crystal with a gap a charged one may cost less.", "The values leave out spin–orbit coupling.", "The remaining notes are on the crystal's structure and ground state.", "The gap in r²SCAN is typically 20 to 30% too narrow, by our tests.", "With spin–orbit coupling a gap in r²SCAN is usually too narrow, so it needn't be nearer the real one than the gap without."], "values": {"formation_energy_with_its_atom_put_in_its_element_eV": 4.82, "the_same_with_no_atom_moved_eV": 4.94, "element_as": "trigonal Te (space group P3_121)", "change_of_net_moment_muB": 0.0}, "structure": {"cell": {"a": 5.658}, "sites": [["Be", "4a", 0, 0, 0], ["Te", "4c", 0.25, 0.25, 0.25]], "relaxed_in": "r²SCAN", "starting_structure": "a calculated one from the Materials Project"}, "ground_state": {"method": "r²SCAN", "program": "dft", "energy_above_hull_meV_per_atom": 0, "magnetic_order": "none"}, "notes_on_the_results": {"notes": ["Relaxing moves the nearest atoms: 4 Be by 0.16 Å inwards on average.", "The crystal's gap in r²SCAN is 2.37 eV, and the vacancy leaves 2.0 electrons in it, about 0.5 eV above the valence band.", "A learned potential (PET-OMat) gave DFT its first guess, and found no other low minimum by pushing the atoms around this vacancy."]}, "run_times": {"this_property": ["The learned potential PET-OMat, relaxations of a supercell with a vacancy (63 atoms, 1 defect position): 21 s on 16 vCPUs (AMD EPYC).", "r²SCAN relaxation in a fixed cell, 2 runs (4 k-points, 3 steps): 64 s (63 atoms) and 72 s (64 atoms) on 16 vCPUs (AMD EPYC).", "r²SCAN single point, 5 runs: from 1 s (2 atoms, 128 k-points) to 3.1 min (63 atoms, 4 k-points, spin-polarised) on 4 vCPUs (AMD EPYC), summing to 6.4 min.", "r²SCAN single point (63 atoms, 3×3×3 k-mesh): 19 s on 16 vCPUs (AMD EPYC).", "Together these used 72 vCPU-minutes.", "Its runs, timed or not, include those on the perfect crystal, but not any shared ones behind its element's energy."]}}